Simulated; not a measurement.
{"formula": "ZnSnF6", "space_group": "P-31c", "property": "orbital make-up of the electronic states", "method": {"name": "r²SCAN, with Löwdin's projections of the states", "program": "our DFT code", "known_error": "In our tests on 61 crystals, our DFT code and VASP agreed within 0.05 eV on a centre and 1 point on a share nine times in ten, but another choice of orbitals often changes a share by 10 to 60% of itself, and typically moves a centre by 0.1 eV, or by 0.3 for an early metal's d and 0.7 for a metal's p."}, "notes": ["Our DFT code projects the states on free atoms' orbitals, made orthogonal by Löwdin's method, and our own script averages over energy, so counts and shares are approximate.", "A shell's centre is the mean energy of the middle 80% of its filled states, over all its element's atoms, and its marks are the means around their 10% and 90% points. Its count includes its share of the bonds, so a formally empty shell has one too.", "What a shell has below the lowest energy that is counted, as in the 2s bands of N, O and F, is left out, so its count can be short.", "In our tests against measurement (in arXiv:1505.05245 and arXiv:2007.11150), r²SCAN put the d states of Zn and Cd 1.6 to 3.2 eV too high.", "Energies are from the valence-band top, and states are counted down to −12 eV, or −17 for Zn 3d and Sn 5s. A shell may have gaps between its marks, so its centre is a mean and needn't be a level. Weight in a distant band can pull a mark far out, and the centre too.", "The shares of the highest filled and the lowest empty state are means over any states that are degenerate with them. Those within 0.3 eV can differ, since a flatter band nearby can outweigh that state.", "These states are calculated without spin–orbit coupling, which would split Sn 5p.", "The remaining notes are on the crystal's structure and ground state.", "The gap of a halide in r²SCAN is typically 25 to 35% too narrow, by our tests."], "caution": "Some of these results are doubtful; see the notes after them.", "structure": {"cell": {"a": 5.024, "c": 9.459}, "sites": [["Zn", "2c", "1/3", "2/3", 0.25], ["Sn", "2b", 0, 0, 0], ["F", "12i", 0.0251, 0.3311, 0.1221]], "relaxed_in": "r²SCAN", "starting_structure": "a calculated one from the Alexandria database"}, "values": {"filled_shells": {"Zn 3d": {"electrons_per_atom": 10.0, "centre_eV": -2.2, "lower_mark_eV": -3.9, "upper_mark_eV": -0.3}, "Sn 5s": {"electrons_per_atom": 0.5, "centre_eV": -6.17, "lower_mark_eV": -6.3, "upper_mark_eV": -3.9}, "Sn 5p": {"electrons_per_atom": 0.6, "centre_eV": -3.57, "lower_mark_eV": -4.6, "upper_mark_eV": -1.6}, "F 2p": {"electrons_per_atom": 5.7, "centre_eV": -2.07, "lower_mark_eV": -4.5, "upper_mark_eV": -0.7}}, "shares_within_0.3_eV_of_the_valence_band_top_percent": {"F 2p": 57, "Zn 3d": 41, "the rest": 1}, "shares_within_0.3_eV_of_the_conduction_band_bottom_percent": {"Sn 5s": 42, "F 2p": 14, "Sn 5p": 1, "the rest": 44}, "shares_of_the_highest_filled_state_percent": {"F 2p": 57, "Zn 3d": 42, "the rest": 2}, "shares_of_the_lowest_empty_state_percent": {"Sn 5s": 41, "F 2p": 12, "the rest": 47}}, "ground_state": {"method": "r²SCAN", "program": "our DFT code", "energy_above_hull_meV_per_atom": 7, "magnetic_order": "none"}, "notes_on_the_results": {"notes": ["The rest of the states lies in shells that aren't named, such as most elements' outer s, or in no orbital, as between the atoms. At the conduction-band bottom it is so large that the named shells are a poor description. Most metals' empty p shells aren't projected on, so their neighbours' counts and shares take in part of that weight.", "The remaining notes are on the crystal's structure and ground state.", "The crystal lies 7 meV per atom above another structure of this formula, one from the Materials Project in space group R-3."]}, "run_times": {"this_property": ["Our DFT code, r²SCAN single point with density of states (16 atoms, 108 k-points, 1,014-point k-mesh for the density of states): 12 s on 16 vCPUs (AMD EPYC)."]}}